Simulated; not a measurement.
{"formula": "AuScSnTe3", "space_group": "Cmcm", "property": "orbital make-up of the electronic states", "method": {"name": "r²SCAN+rVV10, with Löwdin's projections of the states", "program": "our DFT code", "known_error": "In our tests on 61 crystals, our DFT code and VASP agreed within 0.05 eV on a centre and 1 point on a share nine times in ten, but another choice of orbitals often changes a share by 10 to 60% of itself, and typically moves a centre by 0.1 eV, or by 0.3 for an early metal's d and 0.7 for a metal's p."}, "notes": ["Our DFT code projects the states on free atoms' orbitals, made orthogonal by Löwdin's method, and our own script averages over energy, so counts and shares are approximate.", "A shell's centre is the mean energy of the middle 80% of its filled states, over all its element's atoms, and its marks are the means around their 10% and 90% points. Its count includes its share of the bonds, so a formally empty shell has one too.", "Energies are from the Fermi level, and states are counted down to −12 eV, or −17 for Sc 3d, Sn 5s, Sn 5p, Te 5s and Te 5p. A shell may have gaps between its marks, so its centre is a mean and needn't be a level. Weight in a distant band can pull a mark far out, and the centre too.", "Densities of states are of both spins, and are converged to about 5%, except beside narrow peaks and in dips. Those at the Fermi level are averaged over about 0.1 eV, so beside a steep edge they take in its tail.", "The rest of the states lies in shells that aren't named, such as most elements' outer s, or in no orbital, as between the atoms. Most metals' empty p shells aren't projected on, so their neighbours' counts and shares take in part of that weight.", "The d shell of Sc is wide enough to take in part of the neighbours' states, so its weight in the filled states and at the Fermi level can be too high.", "These states are calculated without spin–orbit coupling, which would split Au 5d, Sn 5p and Te 5p."], "values": {"filled_shells": {"Au 5d": {"electrons_per_atom": 9.6, "centre_eV": -5.24, "lower_mark_eV": -6.2, "upper_mark_eV": -3.0}, "Sc 3d": {"electrons_per_atom": 1.8, "centre_eV": -2.74, "lower_mark_eV": null, "upper_mark_eV": -1.2}, "Sn 5s": {"electrons_per_atom": 1.9, "centre_eV": -6.76, "lower_mark_eV": -9.2, "upper_mark_eV": -2.1}, "Sn 5p": {"electrons_per_atom": 1.9, "centre_eV": null, "lower_mark_eV": null, "upper_mark_eV": -1.6}, "Te 5s": {"electrons_per_atom": 1.8, "centre_eV": -11.68, "lower_mark_eV": -12.5, "upper_mark_eV": -7.4}, "Te 5p": {"electrons_per_atom": 4.5, "centre_eV": -3.14, "lower_mark_eV": -6.0, "upper_mark_eV": -1.2}}, "states_at_the_fermi_level_per_eV_per_atom": 0.1, "mean_states_per_eV_per_atom_in_ranges_from_the_fermi_level": {"−1.5 to 0 eV": 0.35, "−0.3 to 0 eV": 0.084, "0 to 0.3 eV": 0.1, "0 to 1.5 eV": 0.59}, "shares_at_the_fermi_level_percent": {"Te 5p": 54, "Sn 5p": 20, "Sc 3d": 11, "Au 5d": 9, "Sn 5s": 2, "Te 5s": 1, "the rest": 5}, "states_at_the_fermi_level_per_eV_per_atom_of_its_element": {"Au 5d": 0.053, "Sc 3d": 0.065, "Sn 5s": 0.009, "Sn 5p": 0.12, "Te 5s": 0.001, "Te 5p": 0.11}}, "structure": {"cell": {"a": 4.131, "b": 14.685, "c": 11.037}, "sites": [["Au", "4c", 0, 0.4574, 0.25], ["Sc", "4a", 0, 0, 0], ["Sn", "4c", 0, 0.8055, 0.25], ["Te", "4c", 0, 0.0834, 0.25], ["Te", "8f", 0, 0.3586, 0.0381]], "relaxed_in": "r²SCAN+rVV10", "starting_structure": "a calculated one from the Open Quantum Materials Database"}, "ground_state": {"method": "r²SCAN+rVV10", "program": "our DFT code", "energy_above_hull_meV_per_atom": 88, "magnetic_order": "none"}, "notes_on_the_results": {"notes": ["Part of Sn 5p lies far down, among the s bands, which pull its lower mark down to −10.1 eV, and can pull its centre too, which comes out at −4.08 eV, so neither is given as a value.", "Part of Sc 3d lies far down, among the s bands, which pull its lower mark down to −7.8 eV, so that isn't given as a value.", "Within 1.5 eV of the Fermi level the density of states, per eV and atom and averaged over about 0.1 eV, is highest (1.51) at the upper end of that range. Within 1.5 eV of the Fermi level it is lowest (0.077) at −0.25 eV."]}, "run_times": {"this_property": ["Our DFT code, r²SCAN+rVV10 single point with density of states (12 atoms, 324 k-points, 1,734-point k-mesh for the density of states): 72 s on 16 vCPUs (AMD EPYC)."]}}